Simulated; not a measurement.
{"formula": "Pd13As2", "space_group": "P-1", "property": "orbital make-up of the electronic states", "method": {"name": "r²SCAN, with Löwdin's projections of the states", "program": "our DFT code", "known_error": "In our tests on 61 crystals, our DFT code and VASP agreed within 0.05 eV on a centre and 1 point on a share nine times in ten, but another choice of orbitals often changes a share by 10 to 60% of itself, and typically moves a centre by 0.1 eV, or by 0.3 for an early metal's d and 0.7 for a metal's p."}, "notes": ["Our DFT code projects the states on free atoms' orbitals, made orthogonal by Löwdin's method, and our own script averages over energy, so counts and shares are approximate.", "A shell's centre is the mean energy of the middle 80% of its filled states, over all its element's atoms, and its marks are the means around their 10% and 90% points. Its count includes its share of the bonds, so a formally empty shell has one too.", "Energies are from the Fermi level, and states are counted down to −12 eV, or −17 for As 4s and As 4p. A shell may have gaps between its marks, so its centre is a mean and needn't be a level. Weight in a distant band can pull a mark far out, and the centre too.", "Densities of states are of both spins, and are converged to about 5%, except beside narrow peaks and in dips. Those at the Fermi level are averaged over about 0.1 eV, so beside a steep edge they take in its tail.", "The rest of the states lies in shells that aren't named, such as most elements' outer s, or in no orbital, as between the atoms. Most metals' empty p shells aren't projected on, so their neighbours' counts and shares take in part of that weight."], "structure": {"cell": {"a": 5.05, "b": 6.537, "c": 7.532, "alpha": 68.83, "beta": 80.22, "gamma": 81.48}, "sites": [["Pd", "1a", 0, 0, 0], ["Pd", "2i", 0.0463, 0.4299, 0.7046], ["Pd", "2i", 0.2333, 0.18, 0.2107], ["Pd", "2i", 0.2498, 0.5957, 0.9455], ["Pd", "2i", 0.2577, 0.0008, 0.6411], ["Pd", "2i", 0.4512, 0.3819, 0.3949], ["Pd", "2i", 0.4879, 0.7987, 0.1397], ["As", "2i", 0.1799, 0.7869, 0.4247]], "relaxed_in": "r²SCAN", "starting_structure": "a calculated one from the Alexandria database"}, "values": {"filled_shells": {"Pd 4d": {"electrons_per_atom": 9.3, "centre_eV": -2.57, "lower_mark_eV": -4.6, "upper_mark_eV": -0.6}, "As 4s": {"electrons_per_atom": 1.6, "centre_eV": -12.2, "lower_mark_eV": -13.0, "upper_mark_eV": -4.7}, "As 4p": {"electrons_per_atom": 3.2, "centre_eV": -5.22, "lower_mark_eV": -6.5, "upper_mark_eV": -1.6}}, "states_at_the_fermi_level_per_eV_per_atom": 0.59, "mean_states_per_eV_per_atom_in_ranges_from_the_fermi_level": {"−1.5 to 0 eV": 1.59, "−0.3 to 0 eV": 0.96, "0 to 0.3 eV": 0.51, "0 to 1.5 eV": 0.39}, "shares_at_the_fermi_level_percent": {"Pd 4d": 79, "As 4p": 8, "As 4s": 2, "the rest": 11}, "states_at_the_fermi_level_per_eV_per_atom_of_its_element": {"Pd 4d": 0.54, "As 4s": 0.11, "As 4p": 0.34}}, "ground_state": {"method": "r²SCAN", "program": "our DFT code", "energy_above_hull_meV_per_atom": 40, "magnetic_order": "none"}, "notes_on_the_results": {"notes": ["Within 1.5 eV of the Fermi level the density of states, per eV and atom and averaged over about 0.1 eV, is highest (1.99) at −0.75 eV. Within 1.5 eV of the Fermi level it is lowest (0.27) at the upper end of that range."]}, "run_times": {"this_property": ["Our DFT code, r²SCAN single point with density of states (15 atoms, 210 k-points, 1,430-point k-mesh for the density of states): 4.5 min on 16 vCPUs (Intel Xeon)."]}}